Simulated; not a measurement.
{"reaction": "Hf(NMe2)3(SMe) → Hf(NMe2)3 + SMe", "what": "Loss of SMe from tris(dimethylamido)(methanethiolato)hafnium as a radical, in the gas", "ligands": {"NMe2": "dimethylamido", "SMe": "methanethiolato"}, "about": "Each species is calculated as one uncharged molecule in vacuum, in its lowest form found, whatever its form in a real solid, liquid or vapour. Molecules are chosen to fill series, and some have never been made.", "series": ["Loss of SMe from M(NMe2)3(SMe) as a radical, in the gas", "Loss of X from Hf(NMe2)3X as a radical, in the gas", "Loss of SMe from Hf(SMe)Z3 as a radical, in the gas"], "method": {"program": "The DFT code, in Gaussian basis sets, with all electrons and scalar relativity (X2C).", "structures": "Shapes, conformers and spins were searched with the learned potential OrbMol-v2. The lowest few of each spin were then relaxed in PBE0-D3(BJ), which also gave the harmonic vibrations. That used x2c-TZVPPall on C and H, and the energies' basis on other atoms.", "energies": "Single points on those structures, each with a search for lower electronic states, in x2c-TZVPPall (quadruple zeta from K on) with added diffuse functions, and with no counterpoise correction. Open shells are unrestricted, and so is a singlet where that lowers it. Each species has the spin that is lowest in ωB97M-V, which is the main method. ωB97M(2) is a double hybrid. Its second-order term can fail badly for a partly filled d shell, above all in the first row.", "CCSD(T)": "On restricted Hartree–Fock orbitals, in x2c-TZVPPall, plus MP2's change on going to x2c-QZVPPall with added diffuse functions. Hf to Hg instead have cc-pwCVTZ-PP and cc-pwCVQZ-PP, with core potentials. The valence is correlated, with any shells just under it, and the rest is frozen. It isn't extrapolated to a complete basis.", "thermal_terms": "An ideal gas at 1 bar, of rigid rotors with PBE0-D3(BJ)'s unscaled harmonic vibrations. The entropy of modes under about 100 cm⁻¹ is damped by Grimme's formula. Only one conformer counts, so entropies and free energies of floppy molecules are rough. All the methods share these terms, and the spin–orbit shift.", "charges_and_bond_orders": "Intrinsic charges and spin populations come from the DFT code's own form of intrinsic atomic orbitals, and bond orders are Wiberg–Mayer indices in similar orbitals.", "spin_orbit_coupling": "Its shift is that of self-consistent two-component PBE0, in a triple-zeta basis with spin–orbit core potentials on heavy atoms. A light degenerate radical has its first-order lowering instead, and a free F, Cl or Br atom has its hydride's shift plus that lowering (an atom's from the DFT code's built-in PBE atom)."}, "check_against_measurements": "This reaction counts as unchecked, as the check had too few cases like it. On 30 measured transition metals' bond enthalpies (nearly all to F, Cl or methyl, and none of them to Zr or Hf), ωB97M-V is off by a mean of 18 kJ/mol (4.8%), and passes the marks that were set beforehand.", "check_of_the_search": "Of 139 random reactions that were searched again, with 2.5 times the effort and other random starts, 0 of 263 species and 2 of 32 saddles came out over 4 kJ/mol lower. The largest fall in a barrier was 41 kJ/mol (13%). The reaction enthalpies moved by a mean of 0.1 kJ/mol (0.04%). That leaves out 1 whose repeat hadn't ended.", "products_less_reactants": {"enthalpy_at_298_K_kJ_per_mol": {"ωB97M-V": 394.9, "PBE0-D3(BJ)": 382.6, "r²SCAN-D4": 377.8, "ωB97M(2)": 396.4, "CCSD(T)": 392.6}, "agreement": "The 5 values agree on its sign. They span 19 kJ/mol, or 5% of ωB97M-V's.", "its_parts_kJ_per_mol": {"ωB97M-V electronic energy": 405.8, "spin–orbit shift": -1.9, "PBE0-D3(BJ) zero-point energy": -9.5, "heating to 298 K": 0.5}, "PBE0-D3(BJ)_entropy_at_298_K_J_per_mol_K": 161, "ωB97M-V_Gibbs_energy_at_1_bar_kJ_per_mol": {"298 K": 347, "500 K": 312, "700 K": 276}, "D3(BJ)_dispersion's_part_of_PBE0's_value_kJ_per_mol": 19.8}, "the_broken_bond_in_PBE0-D3(BJ)": {"ligand": "SMe", "distances_Å": {"Hf–S": 2.468}, "bond_order": 0.89, "relaxed_force_constant_N_per_m": 169, "ligand's_intrinsic_charge_e": -0.4, "ligand's_Bader_charge_e": -0.64, "electronic_energy_to_part_the_unrelaxed_fragments_kJ_per_mol": 404, "their_relaxation_afterwards_kJ_per_mol": {"the rest": -9, "the ligand": -2}}, "ceilings_on_the_rate": {"method": "A rough ceiling, as no path was searched: the equilibrium constant, times the rate at which the two products would rejoin if every collision of hard spheres 5 Å across did so, and at most kT/h. A barrier to rejoining, a change of spin or the need to line up makes the real rate lower, perhaps by powers of ten. It's the forward rate alone, in the high-pressure limit, so a small molecule at a reactor's pressure can be far slower, and a surface far faster. The rates aren't checked against measurements, and an error of 10 kJ/mol changes one 8-fold at 300 °C. The methods share their entropies, whose error can be tenfold too, and isn't in the spread.", "200 °C": {"log10_of_the_rate_per_s": {"ωB97M-V": -25.1, "PBE0-D3(BJ)": -23.8, "r²SCAN-D4": -23.3, "ωB97M(2)": -25.3, "CCSD(T)": -24.9}, "spread_across_methods_in_powers_of_ten": 2.1, "in_ωB97M-V": {"set_by": "the products' parting", "ΔH_kJ_per_mol": 393, "log10_of_the_prefactor_of_exp(−ΔH/RT)_per_s": 18.3}}, "300 °C": {"log10_of_the_rate_per_s": {"ωB97M-V": -17.5, "PBE0-D3(BJ)": -16.4, "r²SCAN-D4": -15.9, "ωB97M(2)": -17.6, "CCSD(T)": -17.3}, "spread_across_methods_in_powers_of_ten": 1.7, "in_ωB97M-V": {"set_by": "the products' parting", "ΔH_kJ_per_mol": 392, "log10_of_the_prefactor_of_exp(−ΔH/RT)_per_s": 18.3}}, "400 °C": {"log10_of_the_rate_per_s": {"ωB97M-V": -12.1, "PBE0-D3(BJ)": -11.2, "r²SCAN-D4": -10.8, "ωB97M(2)": -12.2, "CCSD(T)": -11.9}, "spread_across_methods_in_powers_of_ten": 1.4, "in_ωB97M-V": {"set_by": "the products' parting", "ΔH_kJ_per_mol": 391, "log10_of_the_prefactor_of_exp(−ΔH/RT)_per_s": 18.2}}}, "species": [{"species": "Hf(NMe2)3(SMe)", "name": "tris(dimethylamido)(methanethiolato)hafnium", "formula": "C7H21HfN3S", "spin": "singlet", "starts_relaxed": {"by the learned potential": 32, "by DFT, until clearly higher": 1}, "in_PBE0-D3(BJ)": {"bonds_to_the_centre": [{"ligand": "NMe2", "count": 2, "distances_Å": {"Hf–N": 2.01}, "bond_order": 1.04, "relaxed_force_constant_N_per_m": 324, "ligand's_intrinsic_charge_e": -0.27}, {"ligand": "NMe2", "count": 1, "distances_Å": {"Hf–N": 2.021}, "bond_order": 0.99, "relaxed_force_constant_N_per_m": 313, "ligand's_intrinsic_charge_e": -0.3}, {"ligand": "SMe", "count": 1, "distances_Å": {"Hf–S": 2.468}, "bond_order": 0.89, "relaxed_force_constant_N_per_m": 169, "ligand's_intrinsic_charge_e": -0.4}], "angles_degrees": {"N–Hf–N": [108, 111], "N–Hf–S": [107, 108, 113]}, "centre's_charge_e": {"intrinsic": 1.27, "Bader": 2.37}, "dipole_moment_D": 2.4, "highest_filled_level_eV": -6.01, "orbital_gap_eV": 5.62, "zero_point_energy_kJ_per_mol": 742.4, "entropy_at_298_K_J_per_mol_K": 617, "strongest_harmonic_infrared_bands_[cm⁻¹,km/mol]": [[985, 333], [1214, 126], [1296, 157], [2972, 514], [3009, 163]], "atoms_Å": "Hf 0.000 0.000 0.000; C -1.289 -2.247 1.318; N -0.523 -1.060 1.625; C -0.329 -0.864 3.037; H -1.434 -2.352 0.234; H -2.289 -2.216 1.769; H -0.789 -3.161 1.668; H 0.216 -1.704 3.490; H -1.286 -0.772 3.568; H 0.248 0.044 3.221; C 1.536 -2.500 -1.165; N 1.097 -1.134 -1.263; C 1.443 -0.532 -2.529; H 1.095 -3.129 -1.951; H 1.259 -2.925 -0.198; H 2.628 -2.580 -1.261; H 2.531 -0.518 -2.689; H 0.988 -1.062 -3.377; H 1.100 0.508 -2.579; C 2.456 1.973 0.154; N 1.111 1.606 0.511; C 0.475 2.590 1.358; H 2.486 2.931 -0.386; H 3.095 2.083 1.041; H 2.905 1.211 -0.485; H -0.555 2.298 1.593; H 0.425 3.574 0.872; H 1.010 2.717 2.309; C -1.481 1.954 -2.296; S -2.098 0.807 -1.017; H -1.232 1.415 -3.209; H -2.274 2.667 -2.518; H -0.608 2.509 -1.952"}}, {"species": "Hf(NMe2)3", "name": "tris(dimethylamido)hafnium", "formula": "C6H18HfN3", "spin": "doublet", "⟨S²⟩_in_ωB97M-V": 0.752, "starts_relaxed": {"by the learned potential": 32, "by DFT, until clearly higher": 1}, "in_PBE0-D3(BJ)": {"bonds_to_the_centre": [{"ligand": "NMe2", "count": 3, "distances_Å": {"Hf–N": 2.024}, "bond_order": 1.01, "relaxed_force_constant_N_per_m": 302, "ligand's_intrinsic_charge_e": -0.33}], "angles_degrees": {"N–Hf–N": [120]}, "centre's_charge_e": {"intrinsic": 0.98, "Bader": 1.86}, "centre's_intrinsic_spin_population": 1.04, "dipole_moment_D": 0.32, "highest_filled_level_eV": -4.0, "orbital_gap_eV": 3.04, "zero_point_energy_kJ_per_mol": 639.5, "entropy_at_298_K_J_per_mol_K": 534, "strongest_harmonic_infrared_bands_[cm⁻¹,km/mol]": [[984, 354], [1293, 151], [2971, 678], [3010, 225], [3069, 131]], "atoms_Å": "Hf 0.000 0.000 0.000; C 2.575 1.302 -0.858; N 1.780 0.101 -0.957; C 2.414 -0.897 -1.779; H 2.723 1.781 -1.837; H 3.569 1.097 -0.437; H 2.100 2.036 -0.198; H 3.382 -1.215 -1.366; H 2.600 -0.523 -2.796; H 1.783 -1.784 -1.875; C -2.120 1.656 1.350; N -0.992 1.705 0.450; C -0.739 3.041 -0.024; H -1.969 2.306 2.224; H -3.052 1.972 0.860; H -2.275 0.643 1.735; H 0.094 3.054 -0.732; H -1.612 3.456 -0.546; H -0.493 3.728 0.798; C -0.179 -3.003 0.102; N -0.945 -1.782 0.170; C -2.350 -2.036 0.350; H 0.892 -2.793 0.006; H -0.301 -3.609 1.011; H -0.474 -3.627 -0.754; H -2.553 -2.567 1.292; H -2.920 -1.104 0.363; H -2.756 -2.652 -0.465"}}, {"species": "SMe", "name": "methanethiyl radical", "formula": "CH3S", "smiles": "C[S]", "spin": "doublet", "⟨S²⟩_in_ωB97M-V": 0.753}], "run_times": ["search over shapes, conformers and spins, with the learned potential OrbMol-v2, 3 runs (5 to 33 atoms): 11 to 291 s each on 4 vCPUs (AMD EPYC, Intel Xeon).", "PBE0-D3(BJ) relaxations and vibrations, in the DFT code, 2 runs (28 to 33 atoms): 367 to 478 s each on 16 vCPUs (AMD EPYC).", "single points in four functionals, with PBE0's charges and bond orders, in the DFT code, 2 runs (28 to 33 atoms): 234 to 277 s each on 16 vCPUs (AMD EPYC).", "PBE0-D3(BJ) relaxations and vibrations, in the DFT code (5 atoms): 32 s on 4 vCPUs (AMD EPYC).", "single points in four functionals, with PBE0's charges and bond orders, in the DFT code (5 atoms): 24 s on 4 vCPUs (AMD EPYC).", "PBE0 single points without and with spin–orbit coupling, in the DFT code (33 atoms): 22 s on 16 vCPUs (AMD EPYC).", "CCSD(T) in a triple-zeta basis, and MP2 in a quadruple-zeta one, in the DFT code (33 atoms): 105 s on one H200.", "PBE0 single points without and with spin–orbit coupling, in the DFT code (28 atoms): 122 s on 8 vCPUs (AMD EPYC).", "CCSD(T) in a triple-zeta basis, and MP2 in a quadruple-zeta one, in the DFT code (28 atoms): 174 s on one H100.", "PBE0 single points without and with spin–orbit coupling, in the DFT code (5 atoms): 11 s on 4 vCPUs (AMD EPYC).", "CCSD(T) in a triple-zeta basis, and MP2 in a quadruple-zeta one, in the DFT code (5 atoms): 15 s on 4 vCPUs (AMD EPYC).", "PBE0-D3(BJ) single points of the two unrelaxed fragments, in the DFT code (28 atoms): 40 s on 8 vCPUs (AMD EPYC)."]}